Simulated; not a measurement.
{"title": "CH₃* + H* → CH₄(g), at two neighbouring top atoms (Ga–CH₃ and Ga–H) on otherwise H-covered In₀.₂₅Ga₀.₇₅N(0001)", "sort": "recombinative desorption", "process": "epitaxy on In₀.₂₅Ga₀.₇₅N from the vapour, or its doping, pretreatment or contamination", "equation": "CH₃* + H* → CH₄(g)", "surface": "H-covered In₀.₂₅Ga₀.₇₅N(0001): the face that ends in Ga. Three top atoms in four bear H, except at the reacting site. The site is two neighbouring top atoms (Ga and Ga), of which the first bears CH₃ and the second H. In the equation, * marks a group on the surface.", "series": [{"series": "recombinative desorption, as the crystal changes (reaction: CH₃* + H* → CH₄(g); face: (0001); cover of the other sites: H; site: two neighbouring top atoms)", "what_changes": "the crystal", "here": "In₀.₂₅Ga₀.₇₅N, at two neighbouring top atoms (Ga–CH₃ and Ga–H), with one top atom in four uncovered"}, {"series": "recombinative desorption, as the reaction changes (crystal: In₀.₂₅Ga₀.₇₅N; face: (0001); cover of the other sites: H; site: two neighbouring top atoms)", "what_changes": "the reaction", "here": "CH₃* + H* → CH₄(g), at two neighbouring top atoms (Ga–CH₃ and Ga–H), with one top atom in four uncovered"}], "method": {"slab": "The slab has 8 atomic layers, and was built at the weighted mean of the r²SCAN+rVV10 lattice constants of GaN and InN. Its atoms are in one fixed random arrangement, apart from the site's, and other arrangements would give other values. Its lowest two layers are held, as is the underside's ending of H on three dangling bonds in four and BF₃ on the fourth. The top's reconstruction and cover were chosen, and weren't tested against others. For this record DFT relaxed all but the 45 held atoms of the slab's 129 (Ga₃₆In₁₂B₃CH₂₀N₄₈F₉), in a periodic cell of 11.32 by 11.32 Å at 120° (1.11 nm²) that is 27.5 Å high.", "dft": "Plane-wave PAW DFT in our DFT code, with a cutoff of 570 eV (around which the plane waves fade out), a 2×2 mesh of k-points shifted from Γ by 0.5 and 0.5 of a step, Gaussian smearing of 0.02 eV and a dipole correction. Each gas is one molecule in a box, at the same cutoff. Structures were converged on r²SCAN+rVV10's own forces, to 0.03 eV/Å unless a doubt says otherwise, by our optimiser, in which a learned potential only chooses the next point. Each energy is then a single point with a search for lower electronic states, magnetic ones included. The values in HSE06-D3(BJ), rev-vdW-DF2 and RPBE are such single points on r²SCAN+rVV10's structures, and not those methods' own minima or saddles. RPBE has no dispersion term, so can put a state that dispersion binds, as it does a large adsorbed molecule, far too high.", "search": "Paths were searched with the potential PET-MAD (PET-MAD-S 1.6, learned from r²SCAN without spin), with D3(BJ) added. From 1 choice of reacting atoms it relaxed 96 poses with the bonds half made, tried to climb from 2 of them to saddles, and drove the bonds from 10 other starts, and found 11 paths, repeats included. 2 of the lowest paths were then tried in DFT. The record gives one that runs downhill from the gas if there is one, and otherwise the lowest, preferring those without side reactions. Each saddle has a negative curvature in DFT, and was followed down on both sides. A lower path, or another reaction altogether, may exist.", "zero_point_terms": "They are harmonic, from the vibrations of 12 atoms at and around the reacting bonds, with all the others held. Each is for r²SCAN+rVV10's own states, and needn't suit a method whose value is between others."}, "known_errors": ["This sort of step missed our check against measurements. Against 6 measured barriers to the desorption of H₂ from Si, Ge and diamond, and of HCl and HBr from Ge, with zero-point terms added and the lowest of our mechanisms for each, r²SCAN+rVV10 was off by 0.33 eV on average (15% of their mean size), and too high in 4. On the same structures the error was 0.34 eV (15%) in HSE06-D3(BJ), 0.43 eV (19%) in rev-vdW-DF2, 0.49 eV (21%) in RPBE. Of 8 differences over 0.3 eV between those cases, r²SCAN+rVV10 had the right sign in 8, and was off by 0.63 eV (39%) on average. Most of the references rest on desorption peaks with an assumed prefactor, and are uncertain by about 15%. The largest misses, on diamond, are each for one mechanism. ", "In 94 random steps of this kind, a second search with two to four times the tries found a path more than 0.1 eV lower, or one with no barrier, in 6, where barriers averaged 1.0 eV. Six slower ones hadn't ended, and neither search can find a mechanism that wasn't among its routes.", "On our structures, mostly of non-metals, VASP's single points repeated 133 of r²SCAN+rVV10's barriers to 0.008 eV on average (1% of their mean size), and 159 reaction energies to 0.012 eV (1%). A finer k-mesh moved such values by under 0.01 eV on average (under 1%), and by 0.17 eV at most.", "Energies are electronic ones, extrapolated to no smearing, with no zero-point, thermal or entropy terms and no spin–orbit coupling. They hold for this slab and coverage, and the slab's size wasn't varied for this case."], "reacting_bonds": {"site_and_mechanism": "the two groups join and leave", "bonds_to_form": ["C126–H125"], "bonds_to_break": ["Ga6–C126", "Ga3–H125"]}, "outcome": "One saddle was found on the path.", "values": [{"quantity": "barrier", "definition": "The energy of the saddle less that of the surface before the step.", "eV": {"r²SCAN+rVV10": 2.46, "HSE06-D3(BJ)": 2.56, "rev-vdW-DF2": 2.25, "RPBE": 2.28}, "agreement": "The slab's 3 methods with dispersion span 0.31 eV, or 13% of r²SCAN+rVV10's value.", "zero_point_term_to_add_eV": {"r²SCAN+rVV10": -0.08}}, {"quantity": "reverse barrier", "definition": "The energy of the saddle less that of the path's end.", "eV": {"r²SCAN+rVV10": 0.65, "HSE06-D3(BJ)": 0.68, "rev-vdW-DF2": 0.76, "RPBE": 0.91}, "agreement": "The slab's 3 methods with dispersion span 0.11 eV, or 17% of r²SCAN+rVV10's value.", "zero_point_term_to_add_eV": {"r²SCAN+rVV10": -0.12}}, {"quantity": "reaction energy", "definition": "The energy of the products apart less that of the surface before the step. It's negative where the step releases energy. The surface after is the lowest of 2 relaxed forms.", "eV": {"r²SCAN+rVV10": 2.07, "HSE06-D3(BJ)": 2.19, "rev-vdW-DF2": 1.66, "RPBE": 1.18}, "agreement": "The slab's 3 methods with dispersion agree on the sign, and span 0.53 eV, or 26% of r²SCAN+rVV10's value. RPBE, without dispersion, has the same sign as r²SCAN+rVV10.", "zero_point_term_to_add_eV": {"r²SCAN+rVV10": 0.0}}, {"quantity": "reaction energy before anything leaves", "definition": "The energy of the path's end less that of the surface before the step.", "eV": {"r²SCAN+rVV10": 1.81, "HSE06-D3(BJ)": 1.88, "rev-vdW-DF2": 1.49, "RPBE": 1.36}, "agreement": "The slab's 3 methods with dispersion agree on the sign, and span 0.39 eV, or 22% of r²SCAN+rVV10's value. RPBE, without dispersion, has the same sign as r²SCAN+rVV10.", "zero_point_term_to_add_eV": {"r²SCAN+rVV10": 0.04}}, {"quantity": "desorption energy of what leaves", "definition": "The energy of the products apart less that of the path's end. It includes the surface's relaxation afterwards, and no barrier to it was searched for.", "eV": {"r²SCAN+rVV10": 0.26, "HSE06-D3(BJ)": 0.3, "rev-vdW-DF2": 0.18, "RPBE": -0.18}, "agreement": "The slab's 3 methods with dispersion agree on the sign, and span 0.12 eV, or 46% of r²SCAN+rVV10's value. RPBE, without dispersion, has the opposite sign to r²SCAN+rVV10.", "zero_point_term_to_add_eV": {"r²SCAN+rVV10": -0.03}}], "rate_constants": {"about": "log₁₀ of rates in s⁻¹ over one saddle at one site, by harmonic transition-state theory. Each takes its method's energies, and r²SCAN+rVV10's quantum vibrations of the atoms that the zero-point terms cover, with those under 50 cm⁻¹ raised to that. The spread is that of the methods with dispersion. It isn't the whole error, since tunnelling, other paths, anharmonic motion and the other atoms' entropy are left out. None is given where a barrier is too low for the theory, or from a molecule that the method binds by under 3kT. They haven't been checked against measurements, and aren't rates of growth or etching.", "tables": [{"of": "From the surface before the step over the saddle.", "rates": [{"celsius": 700, "log10_per_second": {"r²SCAN+rVV10": 0.8, "HSE06-D3(BJ)": 0.2, "rev-vdW-DF2": 1.9, "RPBE": 1.7}, "spread_in_decades": 1.7}, {"celsius": 900, "log10_per_second": {"r²SCAN+rVV10": 2.9, "HSE06-D3(BJ)": 2.5, "rev-vdW-DF2": 3.8, "RPBE": 3.7}, "spread_in_decades": 1.3}, {"celsius": 1100, "log10_per_second": {"r²SCAN+rVV10": 4.4, "HSE06-D3(BJ)": 4.1, "rev-vdW-DF2": 5.2, "RPBE": 5.1}, "spread_in_decades": 1.1}]}, {"of": "Backwards from the path's end over the saddle. The molecule can desorb instead, so this doesn't rank gases by how readily they react.", "rates": [{"celsius": 700, "log10_per_second": {"r²SCAN+rVV10": null, "HSE06-D3(BJ)": 7.9, "rev-vdW-DF2": null, "RPBE": null}}]}]}, "states": {"about": "All of these are r²SCAN+rVV10's, unless a key names another method. An atom's number is its place in the cell, and a bonded neighbour is any atom within about 1.3 times the sum of the covalent radii, which at a saddle can be a mere contact. Energies count from the surface before the step, with any arriving gas far away. An imaginary wavenumber is from DFT's curvature along a direction that the optimiser's model gave, so its size is a lower limit. Stiff vibrations are the harmonic ones above 1300 cm⁻¹, of the atoms around the reacting bonds alone. A slab's gap and edges are those of the whole thin slab at its k-points, surface states and underside included, so they aren't the material's own. Those points omit Γ, so they can overstate even the slab's gap, and serve only to compare states. Where a molecule has no bound empty level, its LUMO is a state of its box. The dipole is the whole cell's, and is positive where its positive end is on top.", "in_order": [{"state": "the surface before the step", "is": "a minimum", "energy_eV": 0.0, "lengths_Å": {"C126–H125": 3.19, "Ga6–C126": 1.97, "Ga3–H125": 1.55}, "stiff_vibrations_per_cm": [1443, 1449, 1970, 3022, 3103, 3121], "bonded_neighbours_Å": {"Ga3": "H125 1.55, N17 1.95, N13 1.99, N15 2.00", "Ga6": "C126 1.97, N17 1.98, N16 2.01, N20 2.02", "H125": "Ga3 1.55", "C126": "H129 1.09, H127 1.09, H128 1.09, Ga6 1.97"}, "bader_charges_e": {"Ga3": 1.48, "Ga6": 1.54, "H125": -0.38, "C126": -0.42}, "gap_eV": {"r²SCAN+rVV10": 2.58, "HSE06-D3(BJ)": 3.41}, "band_edges_from_the_vacuum_eV": {"r²SCAN+rVV10": {"highest_filled": -6.82, "lowest_empty": -4.24}, "HSE06-D3(BJ)": {"highest_filled": -7.34, "lowest_empty": -3.93}}, "dipole_e_Å": 0.8}, {"state": "the path's start", "is": "a minimum", "energy_eV": 0.0, "lengths_Å": {"C126–H125": 3.17, "Ga6–C126": 1.97, "Ga3–H125": 1.55}}, {"state": "the saddle", "is": "a saddle", "energy_eV": 2.46, "lengths_Å": {"C126–H125": 1.36, "Ga6–C126": 2.2, "Ga3–H125": 1.94}, "angles_deg": {"Ga6–C126–H125": 71, "Ga3–H125–C126": 169}, "imaginary_wavenumber_per_cm": 1145, "stiff_vibrations_per_cm": [1427, 1441, 1471, 2857, 3060, 3134], "bonded_neighbours_Å": {"Ga3": "H125 1.94, N17 2.07, N13 2.09, N15 2.10", "Ga6": "N17 1.90, N16 1.95, N20 1.97, C126 2.20", "H125": "C126 1.36, Ga3 1.94", "C126": "H127 1.09, H129 1.09, H128 1.11, H125 1.36, Ga6 2.20"}, "bader_charges_e": {"Ga3": 0.86, "Ga6": 1.61, "H125": 0.07, "C126": -0.42}, "gap_eV": {"r²SCAN+rVV10": 0.86, "HSE06-D3(BJ)": 1.35}, "dipole_e_Å": 0.95}, {"state": "the path's end", "is": "a minimum", "energy_eV": 1.81, "lengths_Å": {"C126–H125": 1.1, "Ga6–C126": 3.0, "Ga3–H125": 2.94}, "stiff_vibrations_per_cm": [1319, 1351, 1540, 1553, 2955, 3071, 3124, 3160], "bonded_neighbours_Å": {"Ga3": "N13 2.12, N17 2.12, N15 2.14", "Ga6": "N17 1.86, N16 1.91, N20 1.91", "H125": "C126 1.10", "C126": "H127 1.09, H129 1.09, H128 1.09, H125 1.10"}, "bader_charges_e": {"Ga3": 0.7, "Ga6": 1.6, "H125": -0.03, "C126": -0.04}, "gap_eV": {"r²SCAN+rVV10": 0.61, "HSE06-D3(BJ)": 0.98}, "dipole_e_Å": 0.9}, {"state": "the surface after the step", "is": "a minimum", "bonded_neighbours_Å": {"Ga3": "N17 2.11, N13 2.11, N15 2.15", "Ga6": "N17 1.86, N16 1.90, N20 1.91"}, "bader_charges_e": {"Ga3": 0.72, "Ga6": 1.56}, "gap_eV": {"r²SCAN+rVV10": 0.63, "HSE06-D3(BJ)": 0.98}, "band_edges_from_the_vacuum_eV": {"r²SCAN+rVV10": {"highest_filled": -4.89, "lowest_empty": -4.26}, "HSE06-D3(BJ)": {"highest_filled": -4.98, "lowest_empty": -4.0}}, "dipole_e_Å": 0.76}, {"state": "the leaving gas", "is": "a molecule of CH₄", "lengths_Å": {"C126–H125": 1.09}, "bonded_neighbours_Å": {"H125": "C126 1.09", "C126": "H127 1.09, H129 1.09, H125 1.09, H128 1.09"}, "bader_charges_e": {"H125": -0.01, "C126": 0.02}, "homo_lumo_gap_eV": {"r²SCAN+rVV10": 9.74, "HSE06-D3(BJ)": 10.18}}]}, "structures": {"about": "Positions in Å of the reacting groups and the atoms that hold them, with the vacuum along +z. The slab is periodic in its plane, so two bonded atoms may be printed a cell apart. The minima and saddles are r²SCAN+rVV10's.", "the path's start": "Ga3 1.01 1.65 16.62; Ga6 3.76 3.21 16.71; N13 1.86 0.01 15.89; N15 -0.85 1.75 15.90; N16 4.71 1.64 15.91; N17 1.96 3.19 15.88; N20 4.76 4.86 16.12; H125 0.95 1.60 18.17; C126 3.70 3.10 18.67; H127 3.71 2.06 18.99; H128 4.57 3.59 19.10; H129 2.80 3.56 19.09", "the saddle": "Ga3 1.07 1.68 16.84; Ga6 3.71 3.21 16.52; N13 1.85 0.00 15.89; N15 -0.83 1.76 15.95; N16 4.70 1.63 15.92; N17 1.95 3.25 15.81; N20 4.75 4.85 16.15; H125 2.44 2.34 18.05; C126 3.50 2.91 18.69; H127 3.88 2.00 19.14; H128 4.38 3.57 18.63; H129 2.83 3.43 19.37", "the path's end": "Ga3 1.00 1.62 16.94; Ga6 3.76 3.24 16.27; N13 1.86 -0.02 15.90; N15 -0.87 1.75 15.92; N16 4.71 1.62 15.93; N17 1.94 3.21 15.88; N20 4.76 4.86 16.11; H125 3.09 2.79 18.64; C126 3.80 3.35 19.27; H127 4.31 2.64 19.91; H128 4.55 3.89 18.70; H129 3.22 4.06 19.86"}, "run_times": ["relaxations with the learned potential PET-MAD and D3(BJ) (129 atoms): 66 s on 8 vCPUs (AMD EPYC).", "search for the step's paths with the learned potential PET-MAD and D3(BJ) (129 atoms): 1,728 s on 16 vCPUs (Intel Xeon).", "r²SCAN+rVV10 relaxation in our DFT code, with the learned potential PET-MAD choosing the steps, 4 runs (124 to 129 atoms): 109 to 478 s each on 16 vCPUs (Intel Xeon, Intel Xeon 6975P-C).", "r²SCAN+rVV10 single point in our DFT code, with a search for lower electronic states, 8 runs (124 to 129 atoms): 192 to 896 s each on 16 vCPUs (AMD EPYC, AMD EPYC 9R45, Intel Xeon).", "r²SCAN+rVV10 search for saddles and their ends in our DFT code, with the learned potential PET-MAD choosing the steps (129 atoms): 6,779 s on 16 vCPUs (Intel Xeon).", "r²SCAN+rVV10 relaxation of a molecule in our DFT code, with the learned potential PET-MAD choosing the steps (5 atoms): 19 s on 8 vCPUs (AMD EPYC).", "r²SCAN+rVV10 single point of a molecule in our DFT code, with a search for lower electronic states (5 atoms): 18 s on 8 vCPUs (AMD EPYC).", "rev-vdW-DF2 single point of a molecule in our DFT code, with a search for lower electronic states (5 atoms): 17 s on 8 vCPUs (Intel Xeon).", "RPBE single point of a molecule in our DFT code, with a search for lower electronic states (5 atoms): 8 s on 8 vCPUs (Intel Xeon).", "HSE06-D3(BJ) single point of a molecule in our DFT code, with a search for lower electronic states (5 atoms): 40 s on 8 vCPUs (Intel Xeon).", "rev-vdW-DF2 single point in our DFT code, with a search for lower electronic states (129 atoms): 110 s on 16 vCPUs (AMD EPYC).", "RPBE single point in our DFT code, with a search for lower electronic states (129 atoms): 161 s on 16 vCPUs (Intel Xeon).", "HSE06-D3(BJ) single point in our DFT code, with a search for lower electronic states (129 atoms): 1,834 s on 16 vCPUs (Intel Xeon).", "rev-vdW-DF2 single points on 3 structures in our DFT code, with a search for lower electronic states (129 atoms): 1,683 s on 16 vCPUs (Intel Xeon).", "RPBE single points on 3 structures in our DFT code, with a search for lower electronic states (129 atoms): 1,396 s on 16 vCPUs (Intel Xeon).", "HSE06-D3(BJ) single points on 3 structures in our DFT code, with a search for lower electronic states (129 atoms): 11,543 s on 16 vCPUs (Intel Xeon).", "r²SCAN+rVV10 force constants by finite differences in our DFT code, 4 runs (124 to 129 atoms): 1,310 to 3,087 s each on 16 vCPUs (AMD EPYC, Intel Xeon).", "r²SCAN+rVV10 force constants by finite differences in our DFT code (5 atoms): 101 s on 8 vCPUs (Intel Xeon)."]}